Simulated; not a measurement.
{"formula": "Sr2PdSn3", "space_group": "Cm", "property": "Mössbauer parameters", "of": {"nucleus": "119Sn"}, "method": {"name": "r²SCAN", "program": "dft", "known_error": "In our tests its isomer shifts missed 27 measured ones by 0.12 mm/s on average, and its splittings were typically a quarter off, and too large for tin(II)."}, "notes": ["The parameters are for atoms at rest. Velocities are for the γ ray of 23.87 keV. The splitting has the sign of eQVzz, for the excited level's tabulated quadrupole moment Q of −132 mb (Stone, IAEA, INDC(NDS)-0833, 2021). A site's number counts its element's sites in the structure's order.", "The isomer shift is against CaSnO₃ or SnO₂, from the density at the nucleus by a straight line that is fitted to the measured shifts of 27 sites. How well it ranks similar crystals hasn't been tested.", "Spin–orbit coupling is left out, which can move the gradients at and beside Sn. In our tests it moved some heavy elements' by next to nothing, and Bi's in Bi₂Se₃ by over half.", "Where the asymmetry is near 1, the signs and Vzz's axis say little."], "structure": {"cell": {"a": 11.389, "b": 5.006, "c": 8.062, "beta": 133.72}, "sites": [["Sr", "2a", 0, 0, 0], ["Sr", "2a", 0.1056, 0, 0.6013], ["Pd", "2a", 0.3728, 0, 0.554], ["Sn", "2a", 0.3855, 0, 0.2163], ["Sn", "2a", 0.6814, 0, 0.9692], ["Sn", "2a", 0.7243, 0, 0.4016]], "relaxed_in": "r²SCAN", "starting_structure": "a calculated one from the Alexandria database"}, "values": {"sites": {"Sn1": {"isomer_shift_mm_per_s": 2.18, "quadrupole_splitting_mm_per_s": -1.08, "Vzz_1e21_V_per_m2": 11.8, "asymmetry": 0.84, "Vzz_axis": "along b"}, "Sn2": {"isomer_shift_mm_per_s": 2.13, "quadrupole_splitting_mm_per_s": -0.9, "Vzz_1e21_V_per_m2": 10.0, "asymmetry": 0.71, "Vzz_axis": "along b"}, "Sn3": {"isomer_shift_mm_per_s": 2.06, "quadrupole_splitting_mm_per_s": 1.91, "Vzz_1e21_V_per_m2": -20.3, "asymmetry": 0.93, "Vzz_axis": "along b"}}, "mean_isomer_shift_mm_per_s": 2.13}, "ground_state": {"method": "r²SCAN", "program": "dft", "energy_above_hull_meV_per_atom": 63, "magnetic_order": "none"}, "notes_on_the_results": {"notes": ["By Löwdin's projections, Sn1's valence shell holds 1.38 s and 2.72 p electrons, of which the p orbital along the axis of Vzz holds 0.81 electrons, and the two across it 0.96 each on average; Sn2's valence shell holds 1.37 s and 2.75 p electrons, of which the p orbital along the axis of Vzz holds 0.83 electrons, and the two across it 0.96 each on average; Sn3's valence shell holds 1.38 s and 2.77 p electrons, of which the p orbital along the axis of Vzz holds 1.10 electrons, and the two across it 0.84 each on average. These counts move charge from anions to cations, so they compare only between sites with like neighbours, and to about 0.03 electron. In our tests such counts followed large changes of a gradient, but not always those of about 10%. In a few test crystals an s electron was worth about +3.6 mm/s of shift, and a p electron −0.4."]}, "run_times": {"this_property": ["r²SCAN single point with electric field gradients, 2 runs (6 atoms): 20 s (1,215 k-points) and 36 s (2,400 k-points) on 16 vCPUs (AMD EPYC).", "r²SCAN single point (6 atoms, 560 k-points): 46 s on 4 vCPUs (AMD EPYC).", "Together these used 18 vCPU-minutes."]}}